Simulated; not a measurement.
{"formula": "Tl2Cu3RuF12", "space_group": "C2/m", "property": "effective masses", "method": {"name": "r²SCAN without spin–orbit coupling or phonons, as the bare bands' conductivity masses, averaged over each edge's carriers at 300 K", "program": "The DFT code and BoltzTraP2 26.3.1"}, "notes": ["A carrier's mass is the harmonic mean over directions.", "The distance to the next band is the least at one k-point, among the states within 0.1 eV of the edge.", "A density-of-states mass is that of one band with both spins which would hold as many carriers.", "Spin–orbit coupling on its heavy atoms can change the masses markedly.", "The moments are held in their order, which a real crystal may have lost at 300 K. Another order, even of nearly the same energy, can halve or double a heavy mass.", "Values are capped at 50 mₑ. A heavier mass is only rough, and the interpolation's noise can make it far too light.", "Coordinates of k are in the reciprocal axes of the conventional cell.", "The remaining notes are on the crystal's structure and ground state.", "The magnetic orders were compared without spin–orbit coupling, which is strong on Ru, and can change which is lowest.", "r²SCAN can choose the wrong magnetic order, or give one to a crystal that really has none."], "caution": "Some of these results are doubtful; see the notes after them.", "structure": {"cell": {"a": 12.132, "b": 7.094, "c": 7.777, "beta": 122.11}, "sites": [["Tl", "4i", 0.3631, 0, 0.6961], ["Cu", "2a", 0, 0, 0], ["Cu", "4e", 0.25, 0.25, 0], ["Ru", "2c", 0, 0, 0.5], ["F", "4i", 0.0809, 0, 0.3411], ["F", "4i", 0.3173, 0, 0.0426], ["F", "8j", 0.1233, 0.1939, 0.0638], ["F", "8j", 0.1225, 0.1945, 0.6591]], "relaxed_in": "r²SCAN", "starting_structure": "a calculated one from the Alexandria database"}, "values": {"electron_mass_mₑ": 5.0, "electron_masses_by_direction_mₑ": {"along b": 2.0, "at 3° from a": 11, "at 3° from the normal to the ab plane": "over 50"}, "electron_density_of_states_mass_mₑ": 4.7, "effective_density_of_conduction_states_at_300_K_per_cm3": 2.6e+20, "conduction_bottom_at": "Γ", "distance_to_the_next_conduction_band_of_its_spin_eV": 0.16, "distance_to_the_conduction_bottom_of_the_other_spin_eV": 0.47, "hole_mass_mₑ": 24, "hole_masses_by_direction_mₑ": {"at 6° from the normal to the ab plane": 14, "at 6° from a": 34, "along b": 46}, "hole_density_of_states_mass_mₑ": 13, "effective_density_of_valence_states_at_300_K_per_cm3": 1.2e+21, "valence_top_at": "zone-boundary point k = (0.5, 0.5, 0)", "distance_to_the_next_valence_band_of_its_spin_eV": 0.7, "distance_to_the_valence_top_of_the_other_spin_eV": 0.49}, "ground_state": {"method": "r²SCAN", "program": "dft", "energy_above_hull_meV_per_atom": 19, "magnetic_order": "ferrimagnetic"}, "notes_on_the_results": {"notes": ["Electrons, whose edge lies at Γ: 1.98 mₑ along b, 11.1 at 3° from a and 110 at 3° from the normal to the ab plane, with a harmonic mean of 4.97. Their density-of-states mass, that of one band with both spins which would hold as many carriers as all their valleys do, is 4.70 mₑ. At the edge's own wavevector, the next band of its spin lies 0.33 eV higher. Among the states within 0.1 eV of the edge, that vertical distance falls to about 0.16 eV. The other spin's edge lies about 0.47 eV higher.", "HSE06 puts the conduction bottom at zone-boundary point k = (0, 0, 0.5), so the electrons' masses may differ from these.", "The gap of these bands, 0.43 eV, is well under HSE06's, 2.48, but HSE06 can overstate the gaps of such compounds, so either may be the nearer.", "The remaining notes are on the crystal's structure and ground state.", "The crystal's relaxation began in space group R-3m with 18 atoms in the primitive cell, and didn't keep that symmetry.", "Without a U, the gap in r²SCAN of a compound with moments on an open d shell can be several times too narrow."], "on_the_method": {"known_error": "We have no test on magnets or on bands as narrow as its electrons' and holes', whose masses depend strongly on the functional, and whose real carriers often hop as small polarons."}}, "run_times": {"this_property": ["r²SCAN single point with band energies, 5 runs (18 atoms, 200 k-points, spin-polarised): from 43 s (bands at 320 k-points) to 3.2 min (bands at 57 k-points) on 16 vCPUs, summing to 6.9 min.", "BoltzTraP2, band interpolation and Boltzmann transport (18 atoms, 7 bands, 314 irreducible k-points): 5 s on 4 vCPUs (AMD EPYC).", "Together these used 1.9 vCPU-hours."]}}